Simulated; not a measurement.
{"formula": "CaLaF5", "space_group": "C2/c", "property": "refractive index and optical absorption", "method": {"name": "r²SCAN by independent particles, moved to HSE06's gap, without excitons, local fields, phonons or spin–orbit coupling", "program": "dft", "known_error": "In our tests on 54 crystals with direct gaps over 1.2 eV, it missed the refractive index measured below the gap by 3% on average, while Abbe numbers were about a quarter too high, and absorption near the edge was often only half the measured."}, "notes": ["r²SCAN misplaces the f levels of La, so the transitions from or to them are unreliable.", "The onsets rest on HSE06's gap, which is too narrow in such halides, and leave out excitons, which lower a real edge and so take back part of that error. In our tests on five, that gap lay from 1.5 eV under the measured edge of absorption to 0.3 above it.", "The remaining notes are on the crystal's structure and ground state.", "The gap of a halide in r²SCAN is typically 25 to 35% too narrow, by our tests."], "structure": {"cell": {"a": 4.362, "b": 15.895, "c": 5.716, "beta": 93.58}, "sites": [["Ca", "4e", 0, 0.1854, 0.25], ["La", "4e", 0, 0.4209, 0.25], ["F", "4e", 0, 0.8647, 0.25], ["F", "8f", -0.0005, 0.3005, -0.0089], ["F", "8f", 0.2482, 0.4507, 0.624]], "relaxed_in": "r²SCAN", "starting_structure": "a guess, made by putting other elements into a structure that a learned potential had relaxed, and scaling its cell"}, "values": {"refractive_index_at_long_wavelengths": 1.54, "electronic_permittivity": 2.39, "refractive_index_at_589_nm": 1.55, "refractive_index_at_589_nm_by_polarisation": {"at 39° from a": 1.53, "along b": 1.56, "at 42° from c": 1.57}, "birefringence_at_long_wavelengths": 0.034, "birefringence_at_589_nm": 0.035, "abbe_number": 90, "onset_of_direct_absorption_at_1_per_μm_eV": 9.06, "onset_above_band_gap_eV": 0.03, "onset_of_direct_absorption_at_10_per_μm_eV": 9.26, "direct_absorption_at_589_nm_per_μm": 0, "efficiency_of_an_ideal_solar_cell_0.5_μm_thick_by_direct_absorption_percent": 0.0}, "ground_state": {"method": "r²SCAN", "program": "dft", "energy_above_hull_meV_per_atom": 142, "magnetic_order": "none"}, "notes_on_the_results": {"notes": ["Every transition is moved up by 1.57 eV, which makes the least direct gap 9.03 eV, as in HSE06. That is also its band gap.", "The transition across r²SCAN's least direct gap, at Γ, is forbidden or nearly so: its Kane energy 2|p|²/m is under 0.01 eV. The first transition at that point whose mean Kane energy is 1 eV or more lies 0.52 eV higher.", "The polarisations' onsets lie close together: their spread, from where one reaches 1 per μm to where all do, is 0.03 eV.", "Up to 16 eV, the mean ε₂, smoothed, has a peak of 3.9 at 13.0 eV."]}, "run_times": {"this_property": ["HSE06 single point with band energies (14 atoms, 36 k-points, bands at 7 k-points): 19 s on 16 vCPUs (AMD EPYC).", "r²SCAN single point with independent-particle optics, 2 runs (14 atoms, 108 k-points): 24 s (1 k-point for the optics, 66 empty bands) and 12 min (83 empty bands) on 4 vCPUs (AMD EPYC).", "Together these used 54 vCPU-minutes."]}}